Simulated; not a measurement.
{"formula": "K2Mn(SO4)F3", "space_group": "P2_1/c", "property": "band gap", "method": {"name": "HSE06, without phonons or spin–orbit coupling", "program": "dft", "known_error": "In our tests on 44 magnetic insulators of 3d metals, HSE06 missed the measured gap, mostly an edge of absorption, by 0.7 eV on average, and was usually too wide."}, "notes": ["The least direct gap is taken within one spin.", "Excitations within a partly filled d shell can absorb light far below this gap.", "Coordinates of k are in the reciprocal axes of the conventional cell.", "The remaining notes are on the crystal's structure and ground state.", "r²SCAN+U can choose the wrong magnetic order, or give one to a crystal that really has none."], "values": {"band_gap_eV": 3.53, "gap_type": "indirect", "valence_top_at": "zone-boundary point k = (0.5, 0, 0)", "conduction_bottom_at": "Γ", "least_direct_gap_eV": 3.62, "least_direct_gap_at": "zone-boundary point k = (0.5, 0, 0)", "sizes_of_the_largest_moments_within_atomic_spheres_μB": {"Mn": 3.27}}, "structure": {"cell": {"a": 7.238, "b": 10.766, "c": 8.488, "beta": 92.47}, "sites": [["K", "4e", 0.1892, 0.1913, 0.3285], ["K", "4e", 0.3053, 0.6914, 0.8264], ["Mn", "2a", 0, 0, 0], ["Mn", "2b", 0.5, 0, 0], ["S", "4e", 0.2505, 0.0009, 0.6871], ["O", "4e", 0.1099, 0.063, 0.7836], ["O", "4e", 0.1673, 0.6, 0.0939], ["O", "4e", 0.3423, 0.0942, 0.5935], ["O", "4e", 0.3926, 0.5605, 0.3004], ["F", "4e", 0.0276, 0.6629, 0.4462], ["F", "4e", 0.2388, 0.4984, 0.6109], ["F", "4e", 0.4769, 0.1629, 0.938]], "relaxed_in": "r²SCAN+U (U = 1.7 eV on Mn)", "starting_structure": "a calculated one from the Materials Project"}, "ground_state": {"method": "r²SCAN+U", "program": "dft", "energy_above_hull_meV_per_atom": 0, "band_gap_eV": 1.91, "magnetic_order": "ferrimagnetic"}, "notes_on_the_results": {"notes": ["Both edges belong to the spin of the positive moments.", "The remaining notes are on the crystal's structure and ground state.", "Its opposed Mn moments are equal, as in an antiferromagnet, and it counts as ferrimagnetic only because no symmetry relates their sites."]}, "run_times": {"this_property": ["HSE06 single point with band energies (44 atoms, 12 k-points, bands at 6 k-points, spin-polarised): 76 s on 32 vCPUs (AMD EPYC)."]}}